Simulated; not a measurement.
{"formula": "Zr5Ga4", "space_group": "P6_3/mcm", "property": "magnetic moments under pressure", "method": {"name": "r²SCAN, from cells of slightly less and more volume with the shape and atoms relaxed, at 0 K", "program": "dft", "known_error": "In our tests of r²SCAN on three strongly magnetic metals, the net moment's fall with pressure was within 12% of the measured one in two of them, but three times too small in YFe₂, and in 29 crystals whose d ln m/d ln V was 1 or more, another meta-GGA found no magnetic order in half, and typically differed by a factor of two in the rest."}, "caution": "Some of these results are doubtful; see the notes after them.", "structure": {"cell": {"a": 8.378, "c": 5.759}, "sites": [["Zr", "4d", "1/3", "2/3", 0], ["Zr", "6g", 0.2746, 0, 0.25], ["Ga", "2b", 0, 0, 0], ["Ga", "6g", 0.6206, 0, 0.25]], "relaxed_in": "r²SCAN", "starting_structure": "a calculated one from the Materials Project"}, "values": {"log_moment_slope_with_log_volume": 3.98, "hydrostatic_bulk_modulus_GPa": 110}, "ground_state": {"method": "r²SCAN", "program": "dft", "energy_above_hull_meV_per_atom": 49, "magnetic_order": "antiferromagnetic"}, "notes_on_the_results": {"notes": ["With 2% less and more volume (steps of 0.02 in ln V), and the shape and atoms relaxed, in the same magnetic order, the pressure changes by +2.29 and −2.12 GPa, which is a bulk modulus of 110 GPa. Each 1% of volume changes a by 0.29% and c by 0.42%.", "The integral of the spin density's size, which is 0.10 μB per atom, changes by −8.27% when squeezed and by +7.64% when stretched, so d ln m/d ln V is 3.98.", "Its elastic constants didn't settle whether the structure is mechanically stable, and these results are for it with its symmetry kept.", "The remaining notes are on the crystal's structure and ground state.", "Only some starts reach its moments, and DFT often gives such a metal moments that the real one lacks, so this one's may not be real."]}, "run_times": {"this_property": ["r²SCAN relaxation in a fixed cell, 5 runs (36 atoms, 180 k-points, spin-polarised): from 2.2 min (1 step) to 7.5 min (5 steps) on 16 vCPUs (AMD EPYC), summing to 22 min."]}}